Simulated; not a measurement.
{"formula": "BaWO4", "space_group": "I4_1/amd", "property": "dielectric response", "method": {"name": "r²SCAN perturbation theory, at 0 K", "program": "dft", "known_error": "In our tests against measurements, in r²SCAN, electronic permittivities under 5, in transition metals' compounds, were typically 10% off (4 crystals), and static ones under 20 were 4% off (85, mostly measured at room temperature)."}, "notes": ["The indices and the reflectance, at normal incidence, hold well below the gap and above the vibrations, and the polarisability is by Clausius and Mossotti's relation. A single permittivity is a mean over directions, and the single index and the reflectance follow from the mean electronic permittivity. The principal indices are listed lowest first, and the birefringence is their spread.", "Tensors have x along a and y in the plane of a and b, and a Born tensor is that of the atom at its site's listed position, with a row for each direction of the field.", "The listed frequencies are harmonic, at Γ and transverse, with each degenerate set given once. Stability away from Γ wasn't calculated.", "The values leave out spin–orbit coupling.", "The remaining notes are on the crystal's structure and ground state.", "In a wide-gap oxide of Ti, V, Nb, Ta, Mo or W, the gap in r²SCAN is typically 0 to 15% below the measured edge of absorption, by our tests."], "values": {"static_permittivity": 6.71, "electronic_permittivity": 2.9, "ionic_permittivity": 3.81, "refractive_index": 1.7, "principal_refractive_indices": [1.669, 1.669, 1.768], "birefringence": 0.1, "reflectance_below_the_gap": 0.068, "electronic_polarisability_Å3_per_formula_unit": 10.7, "static_permittivity_tensor": [[6.19, 0, 0], [0, 6.19, 0], [0, 0, 7.75]], "electronic_permittivity_tensor": [[2.78, 0, 0], [0, 2.78, 0], [0, 0, 3.13]], "born_charges_e": [{"site": "Ba", "mean": 2.93, "tensor": [[2.76, 0, 0], [0, 2.76, 0], [0, 0, 3.27]]}, {"site": "W", "mean": 3.54, "tensor": [[3.3, 0, 0], [0, 3.3, 0], [0, 0, 4.02]]}, {"site": "O", "mean": -1.62, "tensor": [[-0.65, 0, 0], [0, -2.38, -0.95], [0, -1.02, -1.82]]}], "infrared_active_frequencies_cm-1": [104, 140, 170, 275, 324, 828, 831], "permittivity_that_each_adds": [1.46, 1.21, 0.27, 0.18, 0.13, 0.35, 0.2], "other_optical_frequencies_cm-1": [56, 57, 72, 99, 113, 127, 144, 288, 319, 326, 334, 360, 372, 823, 836, 954, 957], "highest_polar_longitudinal_frequency_cm-1": 913}, "measured": ["Measured on BaWO4 (scheelite, I41/a): highest zone-centre phonon 926 cm⁻¹ (single crystal, 300 K, Raman scattering).", "Measured on BaWO4 (I41/a): highest zone-centre phonon 925 cm⁻¹ (spontaneous Raman).", "Measured on BaWO4 (I41/a): refractive index 1.84.", "Measured on BaWO4 (tetragonal, I41/a): refractive index 1.84 (at 1064 nm).", "Measured on BaWO4 (I41/a): static permittivity 8.2 (ceramic, microwave frequency, sintered).", "Measured on BaWO4 (I41/a): static permittivity 8 (ceramic, microwave frequency).", "Measured on BaWO4 (scheelite, I41/a): static permittivity 8.1 (ceramic, at microwave frequency)."], "structure": {"origin_choice": 2, "cell": {"a": 8.028, "c": 7.179}, "sites": [["Ba", "4a", 0, 0.75, 0.125], ["W", "4b", 0, 0.25, 0.375], ["O", "16h", 0, 0.0748, 0.2231]], "relaxed_in": "r²SCAN", "starting_structure": "a calculated one from the Materials Project"}, "ground_state": {"method": "r²SCAN", "program": "dft", "energy_above_hull_meV_per_atom": 42, "magnetic_order": "none"}, "notes_on_the_results": {"notes": ["Of the 3.81 that the ions add to the mean permittivity, 1.46 comes from the vibration at 104 cm⁻¹ (kinetic energy 58% Ba, 28% W and 14% O), 1.21 from that at 140 cm⁻¹ (64% Ba, 21% W and 15% O) and 0.35 from that at 828 cm⁻¹ (89% O and 11% W). The polar vibrations' mean frequency, weighted by what each adds and taken over inverse squares, is 134 cm⁻¹.", "The lowest optical vibration's kinetic energy is 62% W, 21% O and 17% Ba, and the highest one's 100% O.", "The structure's symmetry forbids piezoelectricity.", "The remaining notes are on the crystal's structure and ground state.", "The crystal lies 42 meV per atom above another structure of this formula, one from the Materials Project in space group I4_1/a."]}, "run_times": {"this_property": ["r²SCAN DFPT Γ-point phonons, permittivity and Born charges with their ground state (12 atoms, 45 k-points, further k-points of its own for the field's response): 22 s on 16 vCPUs (AMD EPYC)."]}}